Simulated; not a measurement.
{"material": "amorphous Hf₅₉Si₂₃Y₁₈ oxide", "nominal_atomic_percent": {"Hf": 20.27, "O": 65.64, "Si": 7.9, "Y": 6.19}, "how_its_cells_were_made": "The learned potential PET-MAD-S 1.6 cooled 6 melts of about 98 atoms (starting temperature 4400 to 4500 K) at 97 to 290 K/ps, with its pressure corrected to DFT's, to 45% of their starting temperature, and then to 300 K in a few ps. VASP, in r²SCAN+rVV10 without spin, then relaxed each glass's atoms and volume at 0 K. Springs kept the hot anions from pairing. So fast a quench leaves more disorder than a real glass has, and the composition may really crystallise or unmix.", "cell": "Number 2 of 6. One cell's values scatter about the glass's.", "atoms_in_the_cell": {"Hf": 20, "O": 65, "Si": 8, "Y": 6}, "structure": {"method": "A learned potential's quench, last relaxed in r²SCAN+rVV10 by our DFT code.", "cubic_cell_side_angstrom": 10.848, "positions_angstrom": {"Hf": [[8.17, 2.91, 3.61], [9.08, 7.97, 6.09], [10.3, 0.49, 3.88], [3.1, 1.3, 0.59], [1.72, 1.08, 8.09], [7.67, 9.07, 0.51], [1.15, 6.61, 5.73], [5.82, 5.83, 9.88], [0.71, 3.39, 1.0], [3.0, 4.59, 9.72], [7.16, 9.17, 8.28], [3.48, 3.76, 6.31], [6.59, 3.34, 0.89], [6.64, 4.03, 7.03], [2.78, 1.36, 4.42], [8.73, 6.39, 9.54], [3.94, 8.43, 0.4], [5.53, 9.93, 5.81], [1.44, 8.39, 2.96], [0.52, 10.25, 0.41]], "O": [[2.68, 3.32, 0.56], [0.86, 2.17, 3.97], [4.13, 6.02, 8.59], [3.03, 5.82, 5.28], [9.4, 10.09, 0.09], [9.55, 4.65, 8.52], [2.13, 10.11, 7.3], [7.11, 8.61, 6.3], [5.07, 2.84, 7.29], [9.9, 2.82, 10.55], [10.66, 6.83, 9.68], [3.61, 3.13, 4.4], [8.34, 7.57, 4.01], [3.19, 1.38, 9.33], [5.56, 10.35, 7.76], [0.43, 0.24, 9.42], [7.17, 10.43, 9.84], [8.63, 7.31, 0.71], [5.0, 3.97, 9.94], [3.11, 7.82, 2.19], [2.06, 7.17, 7.45], [4.78, 6.6, 0.55], [10.01, 4.16, 3.89], [2.45, 4.03, 7.97], [0.95, 4.14, 9.94], [0.39, 10.09, 2.57], [2.19, 8.46, 4.96], [8.56, 10.72, 7.51], [1.11, 10.81, 5.06], [10.83, 2.49, 8.01], [0.98, 1.37, 0.98], [8.81, 7.89, 8.08], [6.73, 2.0, 2.6], [6.8, 0.7, 5.61], [3.36, 0.88, 2.53], [0.44, 6.9, 3.73], [5.2, 5.13, 6.11], [5.08, 6.73, 3.97], [7.89, 2.35, 7.48], [1.08, 4.37, 5.51], [1.6, 4.33, 2.73], [10.77, 5.47, 1.08], [6.87, 7.74, 9.73], [8.07, 9.79, 2.31], [9.99, 6.16, 6.11], [5.58, 9.35, 1.04], [7.24, 2.23, 10.14], [2.53, 1.9, 6.41], [3.85, 8.46, 9.2], [9.02, 9.85, 4.71], [2.24, 6.25, 10.76], [5.08, 1.35, 0.52], [7.77, 3.99, 5.38], [2.6, 10.07, 0.4], [0.67, 8.08, 0.99], [5.12, 4.17, 1.8], [4.49, 7.73, 6.57], [9.26, 1.66, 5.41], [7.46, 5.07, 10.69], [0.12, 8.61, 6.23], [6.31, 9.44, 3.97], [9.46, 1.71, 2.66], [4.15, 10.8, 4.77], [7.09, 5.58, 8.16], [7.98, 4.28, 2.23]], "Si": [[3.55, 7.44, 7.99], [7.88, 9.12, 3.75], [8.11, 1.07, 6.47], [1.45, 9.53, 5.98], [10.49, 3.55, 9.22], [4.55, 6.47, 5.43], [0.76, 3.81, 4.0], [0.67, 6.64, 0.17]], "Y": [[9.21, 6.07, 2.53], [5.49, 0.22, 2.55], [8.95, 0.97, 9.57], [9.82, 3.92, 6.35], [5.51, 1.4, 9.13], [3.84, 5.57, 2.52]]}}, "density": {"method": "The volume that VASP's r²SCAN+rVV10 gave after the learned potential's quench.", "known_error": "It was 4% from the measured density (root mean square) in 45 oxide glasses and dense films.", "g_per_cm3": 6.98}, "thermal_conductivity": {"method": "Calculated by the harmonic theory of Allen and Feldman, in r²SCAN+rVV10 without spin, by our plane-wave PAW DFT code. That relaxed the cell's atoms again at its volume, to 0.003 eV/Å, and found its force constants by perturbation theory, at 500 eV and Γ. They were interpolated to 4×4×4 wavevectors, with the long-ranged forces of the Born charges. A mode's diffusivity sums its couplings to the others by the heat flux, and we gave that sum's delta function a Gaussian's standard deviation of 1.2 meV, which is four spacings of the lower half of the modes. The modes have Bose–Einstein statistics, and the structure is frozen at every temperature. Anharmonicity, the long free paths of sound waves, any electrons' heat and a film's interfaces are left out.", "known_error": "It usually reads low, and it failed its check on films. For about 55 bulk oxide glasses at room temperature, it gave a median 0.8 of the measured value, and 0.65 to 1.1 for eight in ten. About a quarter of those were measured as diffusivities, which we multiplied by our own heat capacities. For 19 oxide and nitride films the median was 0.8 too, but that range was 0.5 to 1.6, and it predicted the changes between one laboratory's films no better than assuming none. In–Zn and In–Ga–Zn oxides read 0.45 to 0.75, and no oxide of Hf or Zr could be checked. Other temperatures are nearly unchecked, and the cold values can be much lower still, as Si₃N₄'s was at 100 K.", "at_300_k_w_per_m_k": 0.706, "along_x_y_and_z_at_300_k_w_per_m_k": [0.697, 0.686, 0.736], "by_temperature_w_per_m_k": {"100 K": 0.367, "150 K": 0.495, "200 K": 0.588, "250 K": 0.657, "300 K": 0.706, "400 K": 0.77, "500 K": 0.807, "600 K": 0.829}}, "dielectric_response": {"method": "Perturbation theory in r²SCAN+rVV10 by our DFT code, on a shifted 2×2×2 mesh, with the ions' part from the harmonic modes at Γ. One soft mode can dominate that part in a cell.", "known_error": "These weren't themselves checked against measurements. In 356 oxide cells both constants were a median 2% above those of a method in VASP, whose static constant erred by about 25% against measured oxides. That one was 1.6 to 1.8 times too high for five of nine films with much La or Zr, and only 0.4 to 0.6 of the four highest measured constants, those of Nb₂O₅, SrTa₂O₆, LaLuO₃ and a bismuth borate.", "electronic_dielectric_constant": 3.73, "static_dielectric_constant": 15.1, "mean_born_charges_e": {"Hf": 4.8, "O": -2.25, "Si": 3.36, "Y": 3.89}}, "notes_on_the_results": {"remarks": ["1 of the 6 melts showed Bragg peaks at first, and ended amorphous only when cooled again, faster."]}, "run_times": ["r²SCAN+rVV10 relaxation, perturbation theory with a field and Allen–Feldman sums in our DFT code (99 atoms): 745 s on 16 vCPUs (AMD EPYC)."]}